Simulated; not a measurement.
{"property": "capture of carriers at a defect's level", "host": "β-Si₃N₄", "formula": "Si3N4", "space_group": "P6_3/m", "defect": "Ge on a site of Si next to Ge on a site of Si", "symbol": "Ge_Si–Ge_Si", "level": "(-1/-2)", "method": "Every value is calculated by DFT, and not measured, in our plane-wave PAW DFT code. Each is under its method's name: the screened hybrid HSE06; DD-r²SCAN, which is r²SCAN with a share of 1/ε∞ = 0.248 of unscreened exact exchange; the middle-range hybrid HISS; or plain r²SCAN, whose gap is too narrow. The cell has 168 sites, on r²SCAN's lattice, with one mean-value k-point and smooth cutoffs centred on 480 eV (HSE06 and HISS) and 510 eV (DD-r²SCAN and r²SCAN). Each charge's start came from a search of many sites, shapes and spins in r²SCAN and HSE06, on an earlier build. HSE06 relaxed those starts. To find two states that a downhill path joins, one charge's structure is then given the other charge and relaxed. Each method relaxed both states at those spins, and followed each along the line through the minima, with closed shells kept unpolarised. Lower electronic states were searched for at both minima's structures, and not at the other points. The points take a looser SCF tolerance than the default, which moved a test's energy by under 0.2 meV. Where the carrier leaves its orbital on the defect, the difference of the two curves is extended as a straight line. Levels have Kumagai and Oba's correction (Phys. Rev. B 89, 195205), and count from that method's own band edges. The ions beyond the cell are added, as a second vibration that a point charge displaces, to the relaxation energies, Huang–Rhys factors, light, barriers and cross-sections. Cross-sections follow Alkauskas, Yan and Van de Walle (Phys. Rev. B 90, 075202), on each method's anharmonic curves. All take HSE06's electron–phonon coupling with the bands within 26 meV of the edge, uncorrected for the cell's charge, and a point charge's Sommerfeld factor at HSE06's harmonic mean mass. That analysis is by our own code. There is no spin–orbit coupling, dispersion term, vibrational entropy or narrowing of the gap by vibrations.", "lab_check": {"result": "This kind missed most of the marks that were set before it was compared with measurements. Only its levels passed. The figures are HSE06's, mostly for Si, Ge and GaN, and no gate oxide or silicon nitride was checked.", "levels": "Passed in HSE06 and DD-r²SCAN, and missed in the other two. 55 of 57 were found, and missed by 0.13 eV on average (10% of the gap), and by up to 0.67. DD-r²SCAN's missed by 0.13, HISS's by 0.18 and r²SCAN's by 0.28. Differences within a host missed by 0.14 eV, which is 90% of their mean size, though those over 0.2 eV had the right sign in 93% of pairs. The only three in oxides (Ga₂O₃ and ZnO) were all about 0.4 eV too shallow (34 to 71% of their depth). HSE06's gaps of GaN and AlN are 8% too narrow, and the other hybrids' 5 to 16% too wide. Oxides' gaps may be further off.", "relaxation_energies": "Missed. 20 were too large by 0.17 eV on average (53% of the measured mean), as an offset and not a factor, and the other hybrids' were larger still. In GaN about 0.07 eV of that comes from how the measured ones are defined. Changes within a host were good to 28%, and those over 0.1 eV had the right sign in 96% of pairs. Ten phonon energies were 37% too low, largely as they leave out the ions beyond the cell.", "light": "Missed. All 16 energies were too low, by 0.45 eV on average (17%; DD-r²SCAN's missed by 12% and HISS's by 11%) and by up to 1.3 in ZnO, though changes over 0.2 eV within a host all had the right sign. Ten widths in GaN were within 11% on average, but their order was unreliable.", "cross_sections": "Missed badly. 30 of 44 got a value. The 16 that release under three times their relaxation energy were off by a median factor of 10, and by up to 10⁵. The other 14 were off by a median factor of about 6,000, and by up to 10¹⁰ or more, nearly all too low, as were all 7 at attractive centres.", "barriers": "Missed. The cross-sections' own had a value for only 11, which missed by 0.02 eV on average, or as much as their size. Of the 16 classical barriers on the curves, 8 were under 0.1 eV, and the rest were 0.12 to 2.3 eV. So a high barrier or a small cross-section here doesn't show that the real capture is slow."}, "known_error": "A random sample, of 69 levels of 25 defects, was repeated in HSE06 in a cell about twice as large, at one k-point. In gaps over 2 eV the levels moved by 0.3% of the gap on average, the relaxation energies by 1.5% of their mean and the barriers by 5% of theirs. In narrower gaps those were 1.3%, 7% and 27%, the last mostly in a few cases. Cross-sections typically moved under twofold, but at worst by over 10⁵ (in Ge). By the later, fuller set of those repeats, about one in nine distances between the minima, and one in seven Huang–Rhys factors, moved by 10% or more. Searching 26 crossings in all coordinates changed their barriers by about 20% of their mean, and lowered 5 by over 0.1 eV. In a small cell, VASP's HSE06 repeated 172 sums of the two relaxation energies to 0.3% of their mean in the wider gaps, and to 0.5% in the narrower. In one more it ended in another electronic state, and was 55% higher. A barrier that rests on an extended curve is rough. Searching 61 defects again, with three times the random moves, found a lower state at 7 of their 183 stable charges (4%).", "definitions": "Q is the mass-weighted distance along the straight line from the higher charge's minimum (x = 0) to the lower's (x = 1). A charge's relaxation energy is its energy at the other's structure above its own minimum. Its phonon energy is from the cell's curvature along Q about that minimum, and its Huang–Rhys factor counts the phonons in its relaxation. A barrier on the curves is the least classical energy at which the two states meet, with the carrier at its band's edge. Tunnelling or a crossing off the line can make a real activation energy far lower, and a repulsive centre's field adds to it. Marcus's is (released − λ)²/4λ, for the mean relaxation energy λ, where the two are within twofold. A capture is inverted if it releases more than the final charge's relaxation energy. Light's energies are vertical ones, between the level and that band's edge. They're given where they lie in the gap and both charges keep the carrier on the defect, and don't show that it glows. A width is at half height, for a Gaussian. It takes one vibration along the line for all those in the cell, and so is narrower than they would give wherever soft and stiff ones both take part. A cross-section is for direct capture by many phonons alone, into one final structure, and is the coefficient over √(3kT/m), with the density-of-states mass. It leaves out capture through excited or hydrogen-like states, other vibrations, Auger capture and light, so a real one can be far larger. The carrier is taken to be in its band, though many oxides trap holes by themselves. A host's atom between the sites, with an empty site beside it, has sometimes just swung aside by about 1 Å, with its bonds whole. A small v is a vacancy.", "notes_with_values_in_HSE06_unless_they_name_another_method": ["Some of these results are doubtful; see the notes after them."], "band_gap_eV": {"HSE06": 5.77, "DD-r²SCAN": 6.95, "HISS": 6.62, "r²SCAN": 4.99}, "level_above_valence_band_eV": {"HSE06": 5.09, "DD-r²SCAN": 5.84, "HISS": 5.84, "r²SCAN": 4.47}, "distance_between_the_minima_u½Å": {"HSE06": 2.81, "DD-r²SCAN": 2.72, "HISS": 2.62, "r²SCAN": 2.95}, "longest_move_of_an_atom_Å": {"HSE06": 0.46, "DD-r²SCAN": 0.42, "HISS": 0.39, "r²SCAN": 0.5}, "part_of_each_relaxation_energy_from_ions_beyond_the_cell_eV": 0.21, "states": [{"charge": -1, "net_spin_μB": 1, "structure_in_HSE06": "One Ge lies on a 4-fold site of Si, with 4 N at 1.81 to 1.84 Å. One Ge lies on a 4-fold site of Si, with 4 N at 1.87 to 1.93 Å. Those two atoms are 3.21 Å apart.", "relaxation_energy_eV": {"HSE06": 1.58, "DD-r²SCAN": 1.63, "HISS": 1.64, "r²SCAN": 1.56}, "phonon_energy_meV": {"HSE06": 37, "DD-r²SCAN": 39, "HISS": 41, "r²SCAN": 36}, "Huang_Rhys_factor": {"HSE06": 38.0, "DD-r²SCAN": 38.0, "HISS": 37.0, "r²SCAN": 40.0}}, {"charge": -2, "net_spin_μB": 0, "structure_in_HSE06": "One Ge lies on a 4-fold site of Si, with 4 N at 1.80 to 1.85 Å. One Ge lies 0.44 Å from a 4-fold site of Si, with 4 N at 1.92 to 2.08 Å. Those two atoms are 3.26 Å apart.", "relaxation_energy_eV": {"HSE06": 1.31, "DD-r²SCAN": 1.38, "HISS": 1.39, "r²SCAN": 1.24}, "phonon_energy_meV": {"HSE06": 41, "DD-r²SCAN": 43, "HISS": 43, "r²SCAN": 39}, "Huang_Rhys_factor": {"HSE06": 29.0, "DD-r²SCAN": 29.0, "HISS": 29.0, "r²SCAN": 28.0}}], "electron_capture": {"reaction": "Ge_Si–Ge_Si(-1) + e⁻ → Ge_Si–Ge_Si(-2)", "centre": "repulsive", "energy_released_eV": {"HSE06": 0.67, "DD-r²SCAN": 1.11, "HISS": 0.78, "r²SCAN": 0.52}, "barrier_on_the_curves_eV": {"DD-r²SCAN": 0.02, "HISS": 0.09}, "Marcus's_barrier_eV": {"HSE06": 0.1, "DD-r²SCAN": 0.03, "HISS": 0.09, "r²SCAN": 0.14}, "absorbed_light_that_frees_the_carrier_eV": {"HSE06": 2.25, "DD-r²SCAN": 2.74, "HISS": 2.42, "r²SCAN": 2.08}, "direct_multiphonon_cross_section_at_300_K_cm²": {"HSE06": 1.9e-18, "DD-r²SCAN": 4.4e-17, "HISS": 3.4e-18, "r²SCAN": 3.7e-19}, "its_range_among_the_hybrids_in_decades": 1.4, "in_HSE06": {"coupling_eV_per_u½Å": 0.057, "coupling_taken_at": "Ge_Si–Ge_Si(-2)", "Sommerfeld_factor_at_300_K": 0.0019, "coefficient_at_300_K_cm³_per_s": 2.6e-11, "cross_section_cm²": {"150 K": 8.9e-20, "450 K": 8.7e-18}, "its_activation_energy_near_300_K_eV": 0.11}}, "hole_capture": {"reaction": "Ge_Si–Ge_Si(-2) + h⁺ → Ge_Si–Ge_Si(-1)", "centre": "attractive", "energy_released_eV": {"HSE06": 5.09, "DD-r²SCAN": 5.84, "HISS": 5.84, "r²SCAN": 4.47}, "barrier_rests_on_an_extended_curve_in": "HSE06, DD-r²SCAN, HISS and r²SCAN", "barrier_on_the_curves_eV": {"HSE06": "over 2.5", "DD-r²SCAN": "over 2.5", "HISS": "over 2.5"}, "Marcus's_barrier_eV": {"HSE06": 2.31, "DD-r²SCAN": "over 2.5", "HISS": "over 2.5", "r²SCAN": 1.68}, "emitted_light_eV": {"HSE06": 3.52, "DD-r²SCAN": 4.21, "HISS": 4.2, "r²SCAN": 2.9}, "its_width_at_0_K_eV": {"HSE06": 0.65, "DD-r²SCAN": 0.67, "HISS": 0.68, "r²SCAN": 0.63}, "doubts_on_the_cross_section": "In HSE06 the capture releases over three times its relaxation energy, where one vibration gives far too little, and other routes usually take over. An attractive centre often captures much faster through its hydrogen-like states.", "direct_multiphonon_cross_section_at_300_K_cm²": {"HSE06": "under 1e-24", "DD-r²SCAN": "under 1e-24", "HISS": "under 1e-24", "r²SCAN": "under 1e-24"}, "in_HSE06": {"coupling_eV_per_u½Å": 0.043, "coupling_taken_at": "Ge_Si–Ge_Si(-1)", "Sommerfeld_factor_at_300_K": 41.0}}, "agreement_between_methods": {"the_level_lies": {"in the gap's upper half": "HSE06, DD-r²SCAN, HISS and r²SCAN"}, "the_lower_barrier_on_the_curves_is": {"the electron's": "HSE06, DD-r²SCAN, HISS and r²SCAN"}, "the_electron's_capture_is": {"not inverted": "HSE06, DD-r²SCAN, HISS and r²SCAN"}, "the_hole's_capture_is": {"inverted": "HSE06, DD-r²SCAN, HISS and r²SCAN"}, "range_of_λ_among_the_hybrids_as_percent_of_its_mean": 5}, "atoms_in_HSE06": {"orbital_that_takes_the_carrier": "By Löwdin's projections at x = 0.5 and one k-point, which can make like atoms differ, it has 39% on Ge2 (mostly s), 18% on N7 (mostly p), 13% on N6 (mostly p) and 5% on Si1 (mostly p), and 3% on the half of the atoms that is furthest from the defect.", "bonds_and_near_distances_that_change_most_Å_from_-1_to_-2": ["N7–Ge2 1.930 → 2.085", "N1–Ge2 1.903 → 2.010", "Si1–N9 1.759 → 1.866", "N5–Ge2 1.874 → 1.922", "Si1–N8 1.740 → 1.775", "Si2–N7 1.655 → 1.620"], "columns": "atom | place at x = 0, in Å from the defect's middle | move to x = 1, in Å | moments at x = 0 and 1, in μB | Bader charges likewise", "nearest_atoms": ["Ge1 | 0.19 -1.41 0.73 | 0.00 0.04 -0.01 | 0.00 0.00 | 2.25 2.25", "Ge2 | -0.19 1.41 -0.73 | -0.12 0.13 0.06 | 0.32 0.00 | 1.77 1.29", "N1 | 0.14 -0.46 -0.80 | 0.00 0.04 -0.01 | 0.00 0.00 | -1.95 -1.94", "N2 | 0.21 -0.51 2.32 | 0.13 -0.05 0.04 | 0.00 0.00 | -2.17 -2.17", "N3 | 1.62 -2.56 0.74 | -0.01 0.01 -0.01 | 0.00 0.00 | -2.17 -2.19", "N4 | -1.27 -2.53 0.74 | 0.01 0.01 0.00 | 0.00 0.00 | -2.19 -2.19", "N5 | 1.61 1.94 -0.71 | -0.04 0.02 0.00 | 0.03 0.00 | -2.19 -2.20", "N6 | -1.00 1.59 -2.46 | 0.00 -0.01 -0.03 | 0.15 0.00 | -2.21 -2.27", "N7 | -1.00 1.54 1.02 | -0.18 -0.40 0.16 | 0.15 0.00 | -2.21 -2.27", "Si1 | -2.46 2.34 0.77 | 0.13 -0.06 -0.09 | 0.04 0.00 | 3.18 3.08", "Si2 | -0.04 1.19 2.32 | -0.03 -0.08 0.03 | 0.04 0.00 | 3.20 3.19", "N8 | -2.24 4.07 0.73 | 0.03 -0.02 0.01 | 0.01 0.00 | -2.40 -2.40", "N9 | -3.33 1.90 2.23 | -0.03 0.06 -0.03 | 0.00 0.00 | -2.39 -2.37"]}, "curves_in_HSE06": {"columns": "x | Q in u½Å | the cell's energy in eV above its own minimum, of Ge_Si–Ge_Si(-1) | of Ge_Si–Ge_Si(-2). Brackets mark a point that the curve leaves out, as one charge's electrons are changing their state there or before it, and a dash one that wasn't obtained.", "points": ["-1.46 | -4.11 | 2.640 | –", "-1.08 | -3.04 | 1.413 | –", "-0.69 | -1.93 | 0.583 | (2.187)", "-0.32 | -0.90 | 0.133 | 1.621", "0.00 | 0.00 | 0.000 | 1.105", "0.25 | 0.70 | 0.084 | 0.695", "0.50 | 1.41 | 0.340 | 0.339", "0.75 | 2.11 | 0.769 | 0.092", "1.00 | 2.81 | 1.370 | 0.000", "1.32 | 3.70 | 2.366 | 0.168", "1.59 | 4.47 | 3.443 | 0.619", "1.87 | 5.26 | 4.729 | 1.414", "2.15 | 6.06 | (6.183) | 2.612"]}, "host_crystal": {"primitive_cell_Å": ["0.0000 0.0000 -2.9061", "3.8027 -6.5865 0.0000", "-7.6055 0.0000 0.0000"], "supercell_matrix": [[0, 2, 1], [0, 1, -1], [-4, -1, 0]], "nearest_image_Å": 13.2, "means_over_directions_in_r²SCAN": {"optical_permittivity": 4.02, "static_permittivity": 7.75, "mean_longitudinal_optical_phonon_meV": 130}, "masses_of_one_band_and_valley_in_HSE06": {"electron": {"density_of_states": 0.71, "harmonic_mean": 0.47}, "hole": {"density_of_states": 1.0, "harmonic_mean": 0.96}}}, "notes_on_the_results": {"notes_with_values_in_HSE06_unless_they_name_another_method": ["Ge_Si–Ge_Si(-1) is never the lowest charge (a negative U), by at least 0.87 eV: 0 and -2 are equal at 4.66 eV from the valence band's edge.", "This Ge_Si–Ge_Si(-2) lies 1.31 eV above the lowest that was found at that charge, and so is metastable. The level between the two charges' lowest states is at 3.78 eV from the valence band's edge."]}, "run_times": ["HSE06 relaxation and search for lower electronic states in our DFT code, 4 runs (168 atoms): 16 to 35 s each on one H100.", "HSE06 in our DFT code: both charges' relaxations, the points of both curves, and the searches for lower electronic states (168 atoms): 166 s on one H100.", "HSE06 relaxation of the perfect supercell, and band edges in the primitive cell, in our DFT code (168 atoms): 27 s on one H200.", "HSE06 electron–phonon couplings with the band edges in our DFT code (168 atoms): 103 s on one H100.", "DD-r²SCAN in our DFT code: both charges' relaxations, the points of both curves, and the searches for lower electronic states (168 atoms): 215 s on one H100.", "DD-r²SCAN relaxation of the perfect supercell, and band edges in the primitive cell, in our DFT code (168 atoms): 17 s on one H200.", "HISS in our DFT code: both charges' relaxations, the points of both curves, and the searches for lower electronic states (168 atoms): 237 s on one H100.", "HISS relaxation of the perfect supercell, and band edges in the primitive cell, in our DFT code (168 atoms): 37 s on one H200.", "r²SCAN in our DFT code: both charges' relaxations, the points of both curves, and the searches for lower electronic states (168 atoms): 570 s on 32 vCPUs (Intel Xeon 6975P-C).", "r²SCAN relaxation of the perfect supercell, and band edges in the primitive cell, in our DFT code (168 atoms): 12 s on 32 vCPUs (AMD EPYC)."]}